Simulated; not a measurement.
{"formula": "CaLa2Ir9", "space_group": "R-3m", "property": "relaxed structure and formation energy", "method": {"name": "r²SCAN", "program": "dft", "known_error": "On alloys and other crystals with few anions or none in our tests, it missed measured formation enthalpies by 0.05 eV per atom and volumes by 1.5% on average. Its competing phases and elements may have used any of our builds. Put on one zero, their energies agreed within 0.13 meV per atom in nine of ten, but about one magnetic run in fifty ended in another state."}, "notes": ["A learned potential took the relaxation's first steps, and DFT finished it. No distortion of lower symmetry was looked for, except any that an order of spins or orbitals brings, so the crystal may be unstable against one.", "The values with spin–orbit coupling rest on a further run, with no atom moved. All the others leave it out.", "The hull is built from a list of measured and predicted phases of these elements, in the same method. Most of those were relaxed by a learned potential and then loosely by DFT, which in a few left the potential's cell as it was.", "In our tests the cohesive energies of 22 transition metals missed by 0.4 eV per atom on average, and a compound carries its elements' errors in proportion.", "The states at the Fermi level are averaged over about 0.1 eV.", "A label such as Ir1 counts that element's sites, in the structure's order.", "The formation energy is relative to fcc Ca, double hcp La and fcc Ir.", "Our list of phases has no other structure of this formula, so none was compared."], "structure": {"cell": {"a": 5.355, "c": 26.535}, "sites": [["Ca", "3a", 0, 0, 0], ["La", "6c", 0, 0, 0.1381], ["Ir", "3b", 0, 0, 0.5], ["Ir", "6c", 0, 0, 0.3311], ["Ir", "18h", 0.1639, 0.8361, 0.4127]], "relaxed_in": "r²SCAN", "before_relaxation": {"source": "a calculated one from the Alexandria database", "space_group": "R-3m", "cell": {"a": 5.386, "c": 26.695}, "sites": [["Ca", "3a", 0, 0, 0], ["La", "6c", 0, 0, 0.1382], ["Ir", "3b", 0, 0, 0.5], ["Ir", "6c", 0, 0, 0.3315], ["Ir", "18h", 0.1644, 0.8356, 0.4131]]}}, "values": {"formation_energy_eV_per_atom": -0.482, "energy_above_hull_meV_per_atom": 45, "cohesive_energy_eV_per_atom": 6.65, "band_gap_eV": 0.0, "states_at_fermi_level_per_eV_per_atom": 0.75, "unenhanced_sommerfeld_coefficient_mJ_per_K2_per_mol_of_atoms": 1.78, "density_g_per_cm3": 15.48, "volume_Å3_per_atom": 18.31, "magnetic_order": "none", "formation_energy_with_spin_orbit_eV_per_atom": -0.488, "band_gap_with_spin_orbit_eV": 0.0, "states_at_fermi_level_with_spin_orbit_per_eV_per_atom": 0.81, "dimensions_of_bonding": 3, "is_polar": false, "nearest_neighbours_Å": {"Ir–Ir": 2.58, "Ca–Ir": 3.09, "La–Ir": 3.1}, "neighbours": {"Ca": "18 Ir (6 at 3.09 and 12 at 3.41 Å) and 2 La at 3.67 Å", "La": "12 Ir (6 at 3.10, 3 at 3.18 and 3 at 3.45 Å), 3 La at 3.44 Å and 1 Ca at 3.67 Å", "Ir1": "6 Ir at 2.77 Å and 6 La at 3.18 Å [icosahedron]", "Ir2": "9 Ir (3 at 2.58, 3 at 2.65 and 3 at 3.09 Å) and 3 Ca at 3.09 Å", "Ir3": "7 Ir at 2.58 to 2.77 Å, 3 La (2 at 3.10 and 1 at 3.45 Å) and 2 Ca at 3.41 Å [icosahedron]"}, "lowest_mixture_of_other_formulas": [{"formula": "LaIr2", "space_group": "Fd-3m", "share_of_atoms": 0.5, "formation_energy_eV_per_atom": -0.781, "structure_is_from": "the Materials Project"}, {"formula": "CaIr2", "space_group": "P6_3/mmc", "share_of_atoms": 0.25, "formation_energy_eV_per_atom": -0.545, "structure_is_by_analogy": true}, {"formula": "Ir", "share_of_atoms": 0.25}], "energy_above_that_mixture_meV_per_atom": 45}, "notes_on_the_results": {"notes": ["No lower state came from starting with parallel or opposed spins."]}, "run_times": {"relaxation_and_ground_state": ["The learned potential PET-MAD, first guess at the structure, which DFT may not use (12 atoms): 10 s on 4 vCPUs (AMD EPYC).", "r²SCAN single point, 8 runs (12 atoms): from 19 s (200 k-points, light settings) to 69 s (196 k-points, spin-polarised, light settings) on 4 vCPUs (Intel Xeon), summing to 4.8 min.", "r²SCAN single point, 3 runs (24 atoms, spin-polarised, light settings): from 15 s (98 k-points) to 38 s (100 k-points) on 16 vCPUs, summing to 77 s.", "r²SCAN relaxation (12 atoms, 196 k-points, 6 steps): 12 s on 16 vCPUs (AMD EPYC).", "r²SCAN single point with band energies (12 atoms, 242 k-points, bands at 98 k-points): 13 s on 16 vCPUs (AMD EPYC).", "r²SCAN single point with density of states (12 atoms, 108 k-points, 864-point k-mesh for the density of states): 19 s on 16 vCPUs (Intel Xeon).", "r²SCAN+SOC single point with density of states (12 atoms, 108 k-points, 864-point k-mesh for the density of states): 34 s on 16 vCPUs (AMD EPYC).", "Together these used 61 vCPU-minutes."]}}